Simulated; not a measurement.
{"formula": "Ca2Pt2Ag", "space_group": "C2/c", "property": "Bader charges", "method": {"name": "r²SCAN, with Bader's analysis of the density", "program": "our DFT code", "known_error": "In our tests on over 100 crystals, our DFT code's and VASP's mean charges of an element differed by 0.01 e in the median, and by about 0.3 e at most, in perchlorates, where our DFT code's match a calculation with all the electrons."}, "notes": ["A Bader charge is not an oxidation state: in a salt it's usually smaller, and in an alloy it also counts how the atoms share the space.", "Our own script averages the atoms' charges, and gives any maximum of the density on a bond between two like atoms of a non-metal or metalloid to those atoms.", "Electrons between the atoms, as in an electride, count as an atom's unless the density has a maximum there.", "The values leave out spin–orbit coupling."], "caution": "The crystal's structure or ground state is in some doubt; see the notes after the results.", "structure": {"cell": {"a": 9.836, "b": 5.504, "c": 8.263, "beta": 106.1}, "sites": [["Ca", "8f", 0.1507, 0.1472, 0.1514], ["Pt", "8f", 0.1329, 0.3618, 0.5044], ["Ag", "4e", 0, 0.6748, 0.25]], "relaxed_in": "r²SCAN", "starting_structure": "a calculated one from the Open Quantum Materials Database"}, "values": {"mean_charges_e": {"Ca": 1.39, "Pt": -1.2, "Ag": -0.4}, "mean_basin_volumes_Å3": {"Ca": 13.7, "Pt": 28.0, "Ag": 23.9}}, "ground_state": {"method": "r²SCAN", "program": "our DFT code", "energy_above_hull_meV_per_atom": 30, "magnetic_order": "none"}, "notes_on_the_results": {"notes": ["The remaining notes are on the crystal's structure and ground state.", "The crystal lies 30 meV per atom above another structure of this formula, one built by analogy with a form of Ca₂Pd₂Ag, in space group Immm."]}, "run_times": {"this_property": ["Our DFT code, r²SCAN single point with Bader charges (10 atoms, 405 k-points): 11 s on 16 vCPUs (AMD EPYC)."]}}